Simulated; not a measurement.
{"formula": "RbNa6BiO6", "space_group": "R-3m", "property": "relaxed structure and formation energy", "method": {"name": "r²SCAN", "program": "dft", "known_error": "On oxides and halides in our tests, it missed measured formation enthalpies by 0.07 eV per atom and volumes by 1% on average. Its competing phases and elements may have used any of our builds. Put on one zero, their energies agreed within 0.13 meV per atom in nine of ten, but about one magnetic run in fifty ended in another state."}, "notes": ["A learned potential took the relaxation's first steps, and DFT finished it. No distortion of lower symmetry was looked for, except any that an order of spins or orbitals brings, so the crystal may be unstable against one.", "The values with spin–orbit coupling rest on a further run, with no atom moved. All the others leave it out. In our tests on four compounds of Pb, formation energies lay 0.12 eV per atom below measured enthalpies on average without the coupling, and 0.03 below with it.", "The hull is built from a list of measured and predicted phases of these elements, in the same method. Most of those were relaxed by a learned potential and then loosely by DFT, which in a few left the potential's cell as it was.", "Without spin–orbit coupling, which lowers free atoms of Tl, Pb, Bi and Po, the cohesive energy is too high.", "The formation energy is relative to bcc Rb, bcc Na, rhombohedral Bi and O₂ molecules.", "Our list of phases has no other structure of this formula, so none was compared.", "The gap in r²SCAN is typically 20 to 30% too narrow, by our tests."], "values": {"formation_energy_eV_per_atom": -1.416, "energy_above_hull_meV_per_atom": 36, "cohesive_energy_eV_per_atom": 3.31, "band_gap_eV": 1.69, "gap_is_direct": true, "least_direct_gap_eV": 1.69, "density_g_per_cm3": 4.27, "volume_Å3_per_atom": 14.69, "magnetic_order": "none", "formation_energy_with_spin_orbit_eV_per_atom": -1.383, "band_gap_with_spin_orbit_eV": 1.72, "least_direct_gap_with_spin_orbit_eV": 1.72, "dimensions_of_bonding": 3, "is_polar": false, "nearest_neighbours_Å": {"Bi–O": 2.17, "Na–O": 2.27, "Rb–O": 3.25}, "neighbours": {"Rb": "6 O at 3.25 Å [6 more O at 3.69 Å]", "Na": "4 O (2 at 2.27 and 2 at 2.28 Å) [NaO₄, with angles of 85, 96, 109 and 132°]", "Bi": "6 O at 2.17 Å [BiO₆ octahedron]", "O": "1 Bi at 2.17 Å, 4 Na (2 at 2.27 and 2 at 2.28 Å) and 1 Rb at 3.25 Å"}, "shortest_distances_of_other_pairs_Å": {"Na–Na": 2.65, "Na–Bi": 3.21, "Rb–Na": 3.4, "Rb–Bi": 3.98}, "lowest_mixture_of_other_formulas": [{"formula": "Na5BiO5", "space_group": "C2/m", "share_of_atoms": 0.629, "formation_energy_eV_per_atom": -1.508, "structure_is_from": "the Materials Project"}, {"formula": "Na2O", "space_group": "Fm-3m", "share_of_atoms": 0.214, "formation_energy_eV_per_atom": -1.356, "structure_is_from": "the Materials Project"}, {"formula": "Rb5BiO5", "space_group": "C2/c", "share_of_atoms": 0.157, "formation_energy_eV_per_atom": -1.355, "structure_is_by_analogy": true}], "energy_above_that_mixture_meV_per_atom": 36}, "structure": {"cell": {"a": 9.463, "c": 7.956}, "sites": [["Rb", "3a", 0, 0, 0], ["Na", "18g", 0.3387, 0, 0.5], ["Bi", "3b", 0, 0, 0.5], ["O", "18h", 0.1081, 0.8919, 0.6572]], "relaxed_in": "r²SCAN", "before_relaxation": {"source": "a calculated one, made by putting other elements into a structure from the Materials Project or the Crystallography Open Database and relaxing it with the learned potential PET-OMat", "space_group": "R-3m", "cell": {"a": 9.614, "c": 8.101}, "sites": [["Rb", "3a", 0, 0, 0], ["Na", "18g", 0.3381, 0, 0.5], ["Bi", "3b", 0, 0, 0.5], ["O", "18h", 0.1087, 0.8913, 0.6571]]}}, "notes_on_the_results": {"notes": ["Through its 4 O, Na shares edges with 3 Na and 1 Bi, and corners with 6 Na (Na–O–Na 90 to 129°) and 2 Bi. Through its 6 O, Bi shares edges with 6 Na, and corners with 12 Na. That count leaves out Rb.", "No moments survive from a start with parallel spins.", "The band gap is direct, at Γ."]}, "run_times": {"relaxation_and_ground_state": ["The learned potential PET-MAD, first guess at the structure, which DFT may not use (14 atoms): 21 s on 4 vCPUs (Intel Xeon).", "r²SCAN single point, 3 runs (14 atoms): from 8 s (54 k-points) to 17 s (176 k-points) on 4 vCPUs (Intel Xeon), summing to 39 s.", "r²SCAN relaxation (14 atoms, 54 k-points, 6 steps): 12 s on 4 vCPUs (Intel Xeon).", "r²SCAN single point with band energies, 2 runs (14 atoms, 54 k-points): 13 s (bands at 3 k-points) and 26 s (bands at 62 k-points) on 4 vCPUs (Intel Xeon).", "r²SCAN+SOC single point with band energies (14 atoms, 54 k-points, bands at 10 k-points): 9 s on 16 vCPUs (Intel Xeon).", "Together these used 9.8 vCPU-minutes."]}}